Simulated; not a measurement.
{"fragment": "SiHCl3", "formula": "SiHCl3", "covered_by": "Nb*, 26 in the cell, or 16.9 a nm²", "face": "NbSi₂(10-12)", "about": "Part of a network of reactions for the thermal atomic layer deposition of NbSi2 on itself. The slab was cut from the crystal at rev-vdW-DF2's lattice (a = 4.810, c = 6.607 Å), and is 7.6 Å thick, with its lowest 52% of atoms held and Si outermost. In rev-vdW-DF2 it had the lowest surface energy, by only 1 to 3%, of 24 endings of 6 low-index faces that aren't polar, each in its smallest cell, at chemical potentials midway between those of the film's equilibria with its two neighbouring solids. In rev-vdW-DF2's tests of this slab with Cl, CO and an adatom, a finer k-mesh than the energies' moved an energy of adsorption by up to 0.006 eV (0.5%), a wider cell (where the site was the same) by 0.01 eV (1.0%), and more held layers by 0.03 eV (2.5%), where the percentages are of those energies' mean size.", "method": "Plane-wave PAW DFT in our DFT code. rev-vdW-DF2 made the structures and vibrations, from starts that learned potentials proposed, and r²SCAN+rVV10, optB88-vdW and RPBE are single points on those structures. optB88-vdW is close kin to rev-vdW-DF2, so their agreement shows little. RPBE has no dispersion, so it binds large fragments too weakly, to the slab and to each other. A star marks what is adsorbed. Energies are electronic, with no zero-point energy unless they say so. PET-MAD ran with D3 dispersion. The slab is Nb27Si60, with its lowest 45 atoms held, in a cell of 1.53 nm² by 30 Å, with a dipole correction. Its k-mesh is 2×2 shifted for structures and 3×3 shifted for energies, which are extrapolated from a Gaussian smearing of 0.2 eV. Each energy had a search for lower electronic states. rev-vdW-DF2's also tested for a magnet, and the other methods have spin only where it found one. In a bond or a structure the slab's atoms are marked (s) and the layer's (l), and z is from the slab's highest atom under the layer alone. Atoms count as bonded within 1.22 times the sum of their covalent radii plus 0.1 Å, and hollows of different stacking aren't told apart. Wavenumbers are with the slab held still, so by the reduced mass the stretch of a bond to one of its atoms is too low, by up to about half where that atom is much the lighter. The layer is held still too, so the stretch of a heavy atom's bond to one of its light atoms can be several times too low. The layer serves as the surface. Its atoms stay near their places in the lowest arrangement found in which all touch the slab, and none of the slab's moves by over about 1.8 Å. Each energy is taken against that layer alone. Whatever the equation names is added to the whole layer. Whether such a layer would form, or last at a process's temperature, isn't tested here.", "the_layer_alone_in_rev-vdW-DF2": {"copies_by_their_bonds": {"Nb to 1 Si": 9, "Nb to 1 Nb and 2 Si": 4, "Nb to 2 Nb and 5 Si": 3, "Nb to 1 Nb and 3 Si": 3, "Nb to 3 Nb and 4 Si": 3, "Nb to 2 Nb and 3 Si": 2, "Nb to 1 Nb and 1 Si": 1, "Nb to 2 Nb and 4 Si": 1}, "contacts_of_bonding_length_between_copies": {"Nb–Nb": 82}, "it_rebuilds_the_face": "It moves atoms of the slab by up to about 1.8 Å."}, "known_errors": ["Against 9 binding energies of H, O and small molecules on Ru, Rh and Ir, derived from measurements, the mean absolute error was 0.33 eV (29% of the mean size) in rev-vdW-DF2, 0.49 (43%) in r²SCAN+rVV10, 0.33 (29%) in optB88-vdW and 0.29 (25%) in RPBE. In rev-vdW-DF2, all of them were too strong. RPBE's error is mostly that of NH₃ and two alkanes, which it binds too weakly or not at all. In rev-vdW-DF2, 7 differences between them of over 0.2 eV (0.61 on average) were 25% off, and 100% had the right sign. So rev-vdW-DF2 missed our pass mark (0.2 eV and 25%, with differences under 50% off and 85% right in sign). Trends between faces are barely tested. No measured case had a halogen, a precursor or a large ligand, or was on Mo or a compound.", "That check is of clean faces. Among spectators only two values were checked, water's binding among O on Ru and CO's barrier to burning among O on Rh (with 0.44 of a layer, against the measured 0.5), and the mean absolute error was 0.18 eV (20% of the mean size) in rev-vdW-DF2, 0.33 (37%) in r²SCAN+rVV10, 0.18 (21%) in optB88-vdW and 0.27 (30%) in RPBE. These are too few for a pass.", "A lower arrangement may exist. A fragment that is no step's reactant has seldom had such a start.", "Of 161 random states and tops on covered faces, a search twice as long from another seed found one lower by over 0.1 eV for 29 (18%), by 1.12 eV at most, and only a higher one for 25. It found one for 1 of the 2 that had none.", "In 14 random cases with no spin in the narrower cells, VASP's r²SCAN+rVV10 gave the saddles' heights over their two ends within 0.008 eV of this program's on average (1.0% of their mean size), and 0.04 eV at worst."], "search": "The learned potential PET-MAD relaxed 112 starts, and then 64 changes to the lowest. The starts brought the free molecule down onto the layer, so a lower form may lie behind a barrier. Another learned potential relaxed the lowest again, with more starts. DFT relaxed 5 of the proposed structures.", "reaction": "SiHCl3(g) → SiHCl3*", "its_energy_eV": {"covered": {"rev-vdW-DF2": -0.96, "r²SCAN+rVV10": -1.08, "optB88-vdW": -1.0, "RPBE": -0.19, "range": "0.89 eV, 110% of their mean size (0.12 eV without RPBE)", "signs": "agree"}}, "in_rev-vdW-DF2": {"bonded": "Cl to 1 Nb (×2)", "bonds_to_the_slab_Å": {"Cl1–Nb(l)": [2.64], "Cl4–Nb(l)": [2.67]}, "own_bonds_Å": {"Cl1–Si2": 2.1, "Si2–H3": 1.48, "Si2–Cl4": 2.11, "Si2–Cl5": 2.06}, "bader_charge_e": -0.22, "bader_charges_e": {"Cl1": -0.77, "Si2": 2.66, "H3": -0.62, "Cl4": -0.76, "Cl5": -0.72}, "work_function_eV": {"the_layer_alone": 4.13, "with_it": 3.79}, "wavenumbers_cm-1": "15 36 42 63 93 100 176 180 197 385 479 514 547 703 2149", "structure_Å": "Cl1 0.00 0.00 4.65; Si2 -1.56 -1.23 5.35; H3 -1.56 -2.51 4.60; Cl4 -3.35 -0.20 4.97; Cl5 -1.39 -1.38 7.39; Nb(l) -0.63 0.28 2.10; Nb(l) -3.41 -0.47 2.32"}, "notes": ["So that value says nothing of the layer's effect, and isn't given."], "doubts": ["Some of these results are doubtful; see the notes after them."], "notes_on_the_results": {"doubts": ["SiHCl3* moves distant atoms of the slab or the layer by up to 1.43 Å, so its energy may include a change of the face itself.", "In rev-vdW-DF2 2 of 5 starts of SiHCl3* didn't stay as they were. The lowest of those became 3 Cl* + H* + Si*, 7.47 eV below the given state, which may be short-lived.", "On PET-MAD 73 of 112 starts of SiHCl3* broke up, so it may split as it lands. Its state is only the lowest that stayed whole.", "The layer itself may not last. In rev-vdW-DF2 a structure of it in which one of the slab's atoms left its site lay 1.15 eV lower, and was set aside."]}, "run_times": ["a search for a fragment's layers with the learned potential PET-MAD (117 atoms): 2,998 s on 16 vCPUs (AMD EPYC).", "anneals by molecular dynamics, and relaxations with a learned potential, and not DFT (113 atoms): 100 s on one shared H100.", "relaxations with a learned potential, and not DFT, 2 runs (113 to 118 atoms): 2 to 36 s each on one shared H100.", "rev-vdW-DF2 relaxation of a slab in our DFT code, 10 runs (113 to 118 atoms): 121 to 3,014 s each on 16 vCPUs (AMD EPYC, Intel Xeon).", "rev-vdW-DF2 single point on a slab in our DFT code, with a search for lower electronic states, 7 runs (113 to 118 atoms): 52 to 1,480 s each on 16 vCPUs (AMD EPYC, Intel Xeon).", "a search for a fragment's poses with the learned potential PET-MAD (118 atoms): 1,335 s on 16 vCPUs (AMD EPYC).", "r²SCAN+rVV10 single point on a slab in our DFT code, with a search for lower electronic states, 3 runs (113 to 118 atoms): 234 to 1,148 s each on 16 vCPUs (AMD EPYC, Intel Xeon).", "optB88-vdW single point on a slab in our DFT code, with a search for lower electronic states, 3 runs (113 to 118 atoms): 87 to 264 s each on 16 vCPUs (AMD EPYC, Intel Xeon).", "RPBE single point on a slab in our DFT code, with a search for lower electronic states, 3 runs (113 to 118 atoms): 78 to 166 s each on 16 vCPUs (AMD EPYC, Intel Xeon).", "rev-vdW-DF2 force constants of an adsorbate by finite differences in our DFT code (118 atoms): 1,021 s on 16 vCPUs (Intel Xeon)."]}